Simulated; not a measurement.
{"formula": "TlLaSn2Cl8", "space_group": "P-1", "property": "Mössbauer parameters", "of": {"nucleus": "119Sn"}, "method": {"name": "r²SCAN+rVV10", "program": "dft", "known_error": "In our tests its isomer shifts missed 27 measured ones by 0.12 mm/s on average, and its splittings were typically a quarter off, and too large for tin(II)."}, "notes": ["The parameters are for atoms at rest. Velocities are for the γ ray of 23.87 keV. The splitting has the sign of eQVzz, for the excited level's tabulated quadrupole moment Q of −132 mb (Stone, IAEA, INDC(NDS)-0833, 2021).", "The isomer shift is against CaSnO₃ or SnO₂, from the density at the nucleus by a straight line that is fitted to the measured shifts of 27 sites. How well it ranks similar crystals hasn't been tested.", "Spin–orbit coupling is left out, which can move the gradients at and beside Tl and Sn. In our tests it moved some heavy elements' by next to nothing, and Bi's in Bi₂Se₃ by over half.", "The remaining notes are on the crystal's structure and ground state.", "Without spin–orbit coupling, the gap in r²SCAN+rVV10 of a halide of Tl or Pb is typically about 10% too narrow."], "structure": {"cell": {"a": 6.045, "b": 6.716, "c": 9.283, "alpha": 84.83, "beta": 85.89, "gamma": 90.29}, "sites": [["Tl", "1a", 0, 0, 0], ["La", "1b", 0, 0, 0.5], ["Sn", "2i", 0.5313, 0.51, 0.2401], ["Cl", "2i", 0.2323, 0.83, 0.2742], ["Cl", "2i", 0.2732, 0.8671, 0.7194], ["Cl", "2i", 0.2625, 0.3522, 0.4632], ["Cl", "2i", 0.2551, 0.3826, 0.0773]], "relaxed_in": "r²SCAN+rVV10", "starting_structure": "a calculated one from the Alexandria database"}, "values": {"sites": {"Sn": {"isomer_shift_mm_per_s": 3.92, "quadrupole_splitting_mm_per_s": 1.2, "Vzz_1e21_V_per_m2": -14.4, "asymmetry": 0.15, "Vzz_axis": "at 19° to its shortest bond (to Cl)"}}}, "ground_state": {"method": "r²SCAN+rVV10", "program": "dft", "energy_above_hull_meV_per_atom": 90, "magnetic_order": "none"}, "notes_on_the_results": {"notes": ["By Löwdin's projections, Sn's valence shell holds 1.89 s and 1.37 p electrons, of which the p orbital along the axis of Vzz holds 0.53 electrons, and the two across it 0.42 each on average. These counts move charge from anions to cations, so they compare only between sites with like neighbours, and to about 0.03 electron. In our tests an imbalance of under 0.2 electron followed the gradient poorly. In a few test crystals an s electron was worth about +3.6 mm/s of shift, and a p electron −0.4."]}, "run_times": {"this_property": ["r²SCAN+rVV10 single point with electric field gradients (12 atoms, 108 k-points): 15 s on 16 vCPUs (Intel Xeon).", "r²SCAN+rVV10 single point (12 atoms, 108 k-points): 26 s on 16 vCPUs (Intel Xeon).", "Together these used 11 vCPU-minutes."]}}